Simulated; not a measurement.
{"formula": "Y2Hf5Ir3", "space_group": "Cmc2_1", "property": "electric field gradients and quadrupole couplings", "method": {"name": "r²SCAN", "program": "dft", "known_error": "These runs use's own PAW data, which differ from the ground state's."}, "notes": ["The gradients are for atoms at rest. Vzz is the tensor's principal value of largest size. A coupling is the size of eQVzz/h, for the isotope's tabulated quadrupole moment Q (Stone, IAEA, INDC(NDS)-0833, 2021). A site's number counts its element's sites in the structure's order.", "Spin–orbit coupling is left out, which can move the gradients at and beside Hf and Ir. In our tests it moved some heavy elements' by next to nothing, and Bi's in Bi₂Se₃ by over half."], "caution": "Some of these results are doubtful; see the notes after them.", "values": {"sites": {"Y1": {"Vzz_1e21_V_per_m2": -1.14, "asymmetry": 0.79}, "Y2": {"Vzz_1e21_V_per_m2": 2.98, "asymmetry": 1.0}, "Hf1": {"Vzz_1e21_V_per_m2": -8.5, "asymmetry": 0.82, "isotope": "177Hf", "quadrupole_coupling_size_MHz": 693, "highest_NQR_line_MHz": 138}, "Hf2": {"Vzz_1e21_V_per_m2": -19.9, "asymmetry": 0.91, "isotope": "177Hf", "quadrupole_coupling_size_MHz": 1624, "highest_NQR_line_MHz": 317}, "Hf3": {"Vzz_1e21_V_per_m2": 6.26, "asymmetry": 0.96, "isotope": "177Hf", "quadrupole_coupling_size_MHz": 510, "highest_NQR_line_MHz": 98.4}, "Hf4": {"Vzz_1e21_V_per_m2": -16.1, "asymmetry": 0.88, "isotope": "177Hf", "quadrupole_coupling_size_MHz": 1314, "highest_NQR_line_MHz": 258}, "Hf5": {"Vzz_1e21_V_per_m2": 8.89, "asymmetry": 0.7, "isotope": "177Hf", "quadrupole_coupling_size_MHz": 724, "highest_NQR_line_MHz": 147}, "Ir1": {"Vzz_1e21_V_per_m2": -16.7, "asymmetry": 0.69, "Vzz_axis": "along a", "isotope": "191Ir", "quadrupole_coupling_size_MHz": 330, "highest_NQR_line_MHz": 178}, "Ir2": {"Vzz_1e21_V_per_m2": 8.81, "asymmetry": 0.7, "Vzz_axis": "towards a neighbouring Hf", "isotope": "191Ir", "quadrupole_coupling_size_MHz": 174, "highest_NQR_line_MHz": 93.8}, "Ir3": {"Vzz_1e21_V_per_m2": 25.4, "asymmetry": 0.53, "Vzz_axis": "towards a neighbouring Hf", "isotope": "191Ir", "quadrupole_coupling_size_MHz": 502, "highest_NQR_line_MHz": 262}}}, "structure": {"cell": {"a": 4.526, "b": 27.245, "c": 6.967}, "sites": [["Y", "4a", 0, 0.0227, 0.0017], ["Y", "4a", 0, 0.3269, 0], ["Hf", "4a", 0, 0.0966, 0.6354], ["Hf", "4a", 0, 0.2042, 0.2072], ["Hf", "4a", 0, 0.2102, 0.789], ["Hf", "4a", 0, 0.3728, 0.4935], ["Hf", "4a", 0, 0.4462, 0.847], ["Ir", "4a", 0, 0.1044, 0.2466], ["Ir", "4a", 0, 0.2727, 0.4974], ["Ir", "4a", 0, 0.4507, 0.2279]], "relaxed_in": "r²SCAN", "starting_structure": "a calculated one from the Alexandria database"}, "ground_state": {"method": "r²SCAN", "program": "dft", "energy_above_hull_meV_per_atom": 38, "magnetic_order": "none"}, "notes_on_the_results": {"notes": ["By Löwdin's projections in the DFT code, Ir1's d orbitals hold 7.95 electrons, and dxy + dx²−y² − (dxz + dyz)/2 − dz² is +0.07, with z along the axis of Vzz; Ir2's d orbitals hold 7.88 electrons, and dxy + dx²−y² − (dxz + dyz)/2 − dz² is −0.02, with z along the axis of Vzz; Ir3's d orbitals hold 8.00 electrons, and dxy + dx²−y² − (dxz + dyz)/2 − dz² is −0.01, with z along the axis of Vzz. These counts move charge from anions to cations, so they compare only between sites with like neighbours, and to about 0.03 electron. A positive imbalance makes Vzz more positive, but uneven p orbitals, which aren't counted, often outweigh it.", "The gradient at Ir1, Ir2 and Ir3 is less sure than the known error says.", "At Y1, Y2, Hf1, Hf2, Hf3, Hf4 and Hf5, a coarser mesh of k-points may change the gradient by up to a quarter, or by 0.04 × 10²¹ V/m² where it is small.", "Where the asymmetry is near 1, Vzz's sign and axis say little."]}, "run_times": {"this_property": ["r²SCAN single point with electric field gradients (20 atoms, 450 k-points): 1.9 min on 16 vCPUs (Intel Xeon).", "r²SCAN single point with electric field gradients on a coarser k-mesh as a check (20 atoms, 288 k-points): 7.3 min on 4 vCPUs (Intel Xeon).", "r²SCAN single point (20 atoms, 288 k-points): 2.0 min on 16 vCPUs (Intel Xeon).", "Together these used 92 vCPU-minutes."]}}